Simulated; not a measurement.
{"formula": "TaNb6Zn", "space_group": "Amm2", "property": "orbital make-up of the electronic states", "method": {"name": "r²SCAN, with Löwdin's projections of the states", "program": "our DFT code", "known_error": "In our tests on 61 crystals, our DFT code and VASP agreed within 0.05 eV on a centre and 1 point on a share nine times in ten, but another choice of orbitals often changes a share by 10 to 60% of itself, and typically moves a centre by 0.1 eV, or by 0.3 for an early metal's d and 0.7 for a metal's p."}, "notes": ["Our DFT code projects the states on free atoms' orbitals, made orthogonal by Löwdin's method, and our own script averages over energy, so counts and shares are approximate.", "A shell's centre is the mean energy of the middle 80% of its filled states, over all its element's atoms, and its marks are the means around their 10% and 90% points. Its count includes its share of the bonds, so a formally empty shell has one too.", "In our tests against measurement (in arXiv:1505.05245 and arXiv:2007.11150), r²SCAN put the d states of Zn and Cd 1.6 to 3.2 eV too high.", "Energies are from the Fermi level, and states are counted down to −17 eV. A shell may have gaps between its marks, so its centre is a mean and needn't be a level. Weight in a distant band can pull a mark far out, and the centre too.", "Densities of states are of both spins, and are converged to about 5%, except beside narrow peaks and in dips. Those at the Fermi level are averaged over about 0.1 eV, so beside a steep edge they take in its tail.", "The rest of the states lies in shells that aren't named, such as most elements' outer s, or in no orbital, as between the atoms. Most metals' empty p shells aren't projected on, so their neighbours' counts and shares take in part of that weight.", "These states are calculated without spin–orbit coupling, which would split Ta 5d."], "values": {"filled_shells": {"Ta 5d": {"electrons_per_atom": 4.0, "centre_eV": -1.88, "lower_mark_eV": -3.7, "upper_mark_eV": -0.4}, "Nb 4d": {"electrons_per_atom": 4.3, "centre_eV": -1.84, "lower_mark_eV": -3.6, "upper_mark_eV": -0.4}, "Zn 3d": {"electrons_per_atom": 9.9, "centre_eV": -7.16, "lower_mark_eV": -7.2, "upper_mark_eV": -7.1}}, "states_at_the_fermi_level_per_eV_per_atom": 1.06, "mean_states_per_eV_per_atom_in_ranges_from_the_fermi_level": {"−1.5 to 0 eV": 1.17, "−0.3 to 0 eV": 0.93, "0 to 0.3 eV": 0.98, "0 to 1.5 eV": 0.75}, "shares_at_the_fermi_level_percent": {"Nb 4d": 73, "Ta 5d": 13, "the rest": 14}, "states_at_the_fermi_level_per_eV_per_atom_of_its_element": {"Ta 5d": 1.1, "Nb 4d": 1.03, "Zn 3d": 0.038}}, "structure": {"cell": {"a": 3.363, "b": 9.161, "c": 9.152}, "sites": [["Ta", "2a", 0, 0, 0], ["Nb", "2a", 0, 0, 0.4973], ["Nb", "2b", 0.5, 0, 0.2479], ["Nb", "4d", 0, 0.2476, 0.2482], ["Nb", "4e", 0.5, 0.2494, 0.498], ["Zn", "2b", 0.5, 0, 0.7496]], "relaxed_in": "r²SCAN", "starting_structure": "a calculated one from the Alexandria database"}, "ground_state": {"method": "r²SCAN", "program": "our DFT code", "energy_above_hull_meV_per_atom": 53, "magnetic_order": "none"}, "notes_on_the_results": {"notes": ["Within 1.5 eV of the Fermi level the density of states, per eV and atom and averaged over about 0.1 eV, is highest (1.57) at the lower end of that range. Within 1.5 eV of the Fermi level it is lowest (0.56) at +0.70 eV."]}, "run_times": {"this_property": ["Our DFT code, r²SCAN single point with density of states (8 atoms, 396 k-points, 2,000-point k-mesh for the density of states): 59 s on 16 vCPUs (Intel Xeon)."]}}